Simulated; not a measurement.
{"formula": "Ba2Zn2In", "space_group": "Cmmm", "property": "optical response and colour of a metal", "method": {"name": "r²SCAN", "program": "dft", "known_error": "In our tests on 21 metals, its reflectance near 633 nm missed the measured one by 4 percentage points in the median, but by 19 to 28 in copper, TiN and AuAl₂, and in an earlier test by 38 in VN."}, "notes": ["The spectrum is that of independent particles, without local fields or spin–orbit coupling. The free electrons' damping isn't calculated, but taken as 0.1 eV. The transitions between bands are smeared by 0.1 eV, and their lifetimes, which would smooth peaks and dips, are left out.", "A reflectance is a flat surface's at normal incidence, and the colour is that of its mirror reflection in daylight. They and ε are means over polarisations. The film is free-standing and has that mean ε, and the sunlight is AM1.5G. The sphere is far smaller than the wavelength, and a value for a range is a mean over photon energy. The dip is the lowest clear local minimum from 390 to 750 nm, and its place is only rough.", "The lowest plasmon is taken as the first energy at which ε₁ rises through zero with an ε₂ under 2, or under 5 if that zero is sharp. The strongest peak of energy loss can lie far higher. Over 8 eV ε₁ often grazes zero, so the plasmon can be many eV wide, and another zero could have counted. Its energy hasn't been tested against measurement."], "values": {"unscreened_plasma_energy_of_free_electrons_eV": 3.88, "least_unscreened_plasma_energy_over_polarisations_eV": 2.54, "polarisation_of_plasmon_and_onset": "along c", "lowest_plasmon_eV": 9.46, "interband_onset_eV": null, "reflectance_percent": {"450 nm": 55, "550 nm": 62, "633 nm": 61, "650 nm": 62}, "permittivity_at_633_nm": {"ε1": -8.1, "ε2": 13}, "dip_in_reflectance": {"wavelength_nm": 580, "reflectance_percent": 60}, "interband_ε2": {"0.5 eV": 56, "0.75 eV": 44, "1 eV": 27, "1.25 eV": 20, "1.5 eV": 19, "2 eV": 13, "3 eV": 5.7, "5 eV": 3.3}, "plasmonic_quality_−ε1/ε2_at_633_nm": 0.6, "colour_CIELAB": {"L*": 83, "a*": -5, "b*": 6, "C*": 8}, "sunlight_absorbed_by_an_opaque_piece_percent": 37, "daylight_through_a_10_nm_film_percent": 35, "width_of_hyperbolic_range_eV": 0.0, "absorption_of_a_small_sphere_in_water_um2_per_um3": {"400 to 700 nm": 31, "700 to 1350 nm": 6.8}, "mean_interband_ε2_from_800_to_2500_nm": 31}, "structure": {"cell": {"a": 4.483, "b": 16.497, "c": 4.401}, "sites": [["Ba", "4i", 0, 0.119, 0], ["Zn", "4j", 0, 0.2859, 0.5], ["In", "2c", 0.5, 0, 0.5]], "relaxed_in": "r²SCAN", "starting_structure": "a calculated one from the Alexandria database"}, "ground_state": {"method": "r²SCAN", "program": "dft", "energy_above_hull_meV_per_atom": 65, "magnetic_order": "none"}, "notes_on_the_results": {"notes": ["The free electrons' plasma energy is 3.88 eV (4.4 along a, 2.5 along b and 4.4 along c). The plasmon is given for light polarised along c, where the crystal conducts best. That polarisation's ε₁ first rises through zero at 4.86 eV, but with an ε₂ of 3.1 that is too damped to count as a plasmon. With such a loss a zero counts only if its width is under a fifth of its energy, and this one's width is 1.75 eV. The lowest zero that is sharp, or has little loss, is the plasmon at 9.46 eV.", "For light polarised along c, the ε₂ of the transitions between bands is already over 1 at 0.3 eV, the lowest energy that is looked at, so no onset is given. A clear window, in which it stays under 1 just above the plasmon, is looked for only where the plasmon lies under 5 eV.", "At 633 nm, by axis, ε is −11 + 15i along a, −9.1 + 14i along b and −4.3 + 11i along c. Depending on the polarisation, it reflects 66% along a, 64% along b and 54% along c, a contrast of 13 points by the unrounded values.", "The absorption of a small sphere of it in water has no strong, clear peak between 0.5 and 5 eV, but rises to 98 μm² per μm³ by 5 eV. The sphere's plasmon needs ε₁ near −3.5 and a small ε₂.", "From 4.86 eV to 5.40 eV, ε₁ is negative for one polarisation and positive for another, and that is the widest of several such stretches. But to count as hyperbolic it has to be larger in size than ε₂ in both, and no such range is 0.05 eV wide. Within that stretch it comes nearest at 5.08 eV, where ε is −1.4 + 3.4i along a, −1.5 + 3.2i along b and 0.61 + 3.7i along c.", "The remaining notes are on the crystal's structure and ground state.", "Another structure of this formula, one from Alexandria in space group Immm, lies 23 meV per atom below the crystal."]}, "run_times": {"this_property": ["r²SCAN single point with independent-particle optics (5 atoms, 384 k-points, 192-point k-mesh for the optics, 85 bands, k·p interpolation between the k-points): 48 s on 4 vCPUs (AMD EPYC)."]}}